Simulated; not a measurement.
{"formula": "BaFe2Se3", "space_group": "Pm", "property": "surface energy and band edges", "of": {"face": "(0 0 1)", "terminations": ["Se, with Ba at 0.59 Å and Se at 1.68 Å beneath it as cut", "Se, with Ba at 0.58 Å and Fe2Se2 at 2.00 Å beneath it as cut"]}, "method": {"name": "r²SCAN+rVV10 on a slab", "program": "dft"}, "notes": ["The cut breaks 9.8 Ba–Se (3.36 Å) bonds per nm², for the two new faces together.", "The slab's two sides differ, so its energy and stress are their means, and any pair of numbers is in the order of the terminations.", "The slab is bare and stoichiometric. A learned potential (PET-OMat) chose its cut.", "The remaining notes are on the crystal's structure and ground state.", "r²SCAN's large moments can open a gap in a chalcogenide or pnictide of Fe, Co or Ni that is really a metal, as FeSe is, though a real gap may also be over twice as wide.", "r²SCAN+rVV10 can choose the wrong magnetic order, or give one to a crystal that really has none."], "caution": "Some of these results are doubtful; see the notes after them.", "structure": {"cell": {"a": 7.526, "b": 5.403, "c": 7.591, "beta": 106.54}, "sites": [["Ba", "1a", 0, 0, 0], ["Ba", "1b", 0.3607, 0.5, 0.6459], ["Fe", "2c", 0.5244, 0.234, 0.2003], ["Fe", "2c", 0.8362, 0.2366, 0.457], ["Se", "1a", 0.102, 0, 0.4536], ["Se", "1a", 0.4504, 0, 0.9199], ["Se", "1a", 0.5674, 0, 0.4957], ["Se", "1b", 0.2673, 0.5, 0.1927], ["Se", "1b", 0.7815, 0.5, 0.1848], ["Se", "1b", 0.912, 0.5, 0.7267]], "relaxed_in": "r²SCAN+rVV10", "starting_structure": "a calculated one from the Materials Project", "slab": {"atoms": 72, "thickness_A": 21.8, "surface_cell": {"a": 7.53, "b": 10.81, "gamma": 90.0}}}, "values": {"mean_surface_energy_J_per_m2": null, "ionisation_energy_eV": null, "electron_affinity_eV": null}, "ground_state": {"method": "r²SCAN+rVV10", "program": "dft", "energy_above_hull_meV_per_atom": 0, "magnetic_order": "antiferromagnetic"}, "notes_on_the_results": {"notes": ["As cut, the slab has an electric field inside, from a polar cut or from charge that passes between its sides, and it wasn't relaxed. Another termination of this face needn't have one. Such a field tilts a slab's levels, and makes its energy depend on its thickness. So its figures are unreliable, and none is given as a value.", "The remaining notes are on the crystal's structure and ground state.", "The crystal's relaxation began in space group Cmcm with 12 atoms in the primitive cell, and didn't keep that symmetry."], "on_the_method": {"known_error": "None applies, since it gives no value."}}, "run_times": {"this_property": ["The learned potential PET-OMat, first guess at the structure, which DFT may not use (24 atoms): 12 s on 4 vCPUs (AMD EPYC).", "The learned potential PET-OMat, screening and relaxations of candidate slabs, 5 runs (at most 96 atoms): from 75 s (1 face) to 3.2 min (13 faces) on 16 vCPUs, summing to 9.4 min.", "r²SCAN+rVV10 single point, 16 runs (spin-polarised): from 23 s (24 atoms, 54 k-points) to 8.2 min (24 atoms, 360 k-points) on 16 vCPUs, summing to 51 min.", "r²SCAN+rVV10 single point, 2 runs (24 atoms, spin-polarised): 2.2 min (80 k-points) and 2.4 min (60 k-points) on 4 vCPUs (AMD EPYC).", "r²SCAN+rVV10 single point, 2 runs (120 atoms, spin-polarised, cell with vacuum): 5.0 min (20 k-points) and 7.6 min (25 k-points) on 32 vCPUs.", "r²SCAN+rVV10 relaxation in a fixed cell (48 atoms, 9 k-points, spin-polarised, cell with vacuum, 6 steps): 7 s on one H100 GPU.", "r²SCAN+rVV10 relaxation in a fixed cell, 2 runs (72 atoms, spin-polarised, cell with vacuum): 3.4 min (9 k-points, 6 steps) and 5.3 min (6 k-points, 7 steps) on 16 vCPUs (AMD EPYC).", "r²SCAN+rVV10 relaxation in a fixed cell (120 atoms, 6 k-points, spin-polarised, cell with vacuum, 6 steps): 7.7 min on 32 vCPUs (AMD EPYC).", "r²SCAN+rVV10 single point with band energies, 4 runs (spin-polarised): from 17 s (24 atoms, 12 k-points, bands at 1 k-point) to 20 min (120 atoms, 6 k-points, bands at 12 k-points, cell with vacuum) on 16 vCPUs (AMD EPYC), summing to 25 min.", "HSE06 single point with band energies (24 atoms, 12 k-points, bands at 3 k-points, spin-polarised): 2.1 min on 32 vCPUs (AMD EPYC).", "HSE06 single point (48 atoms, 4 k-points, spin-polarised, cell with vacuum): 3.1 h on 32 vCPUs (AMD EPYC).", "HSE06 single point (72 atoms, 4 k-points, spin-polarised, cell with vacuum): 40 min on 32 vCPUs (Intel Xeon).", "Together these used 156 vCPU-hours and 7 s of an H100.", "These runs were for 5 cuts of its faces together."]}}